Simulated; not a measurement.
{"material": "amorphous In₄₆Zn₃₇Sn₁₇ oxide", "family": "amorphous oxide semiconductors", "design": {"base": "In", "second": "Zn", "second_percent": 37, "third": "Sn", "third_percent": 17, "fourth": null, "fourth_percent": 0}, "nominal_atomic_percent": {"In": 19.17, "O": 58.33, "Sn": 7.08, "Zn": 15.42}, "method": "One cell of this glass, which learned potentials quenched from the melt and DFT then relaxed. One cell's values scatter about the glass's. Springs kept the hot anions from pairing. So fast a quench leaves more disorder than a real glass has, and the composition may really crystallise or unmix. VASP then calculated the cells in r²SCAN+rVV10 at one k-point, without spin. A cell counts as relaxed if no force is over 0.15 eV/Å. A learned potential proposes how the ions follow a strain or a field, and directions in which it slides are pinned. That can leave one cell's modulus a fifth too high. The moduli are Voigt's averages, an upper bound. Neighbours are counted within 1.32 times the cation's usual distance to its three nearest anions, and their means are over the cations. The mean bond length averages each kind of bond's median. The formation energy is from the elements' crystals and molecules, whose runs had their own cutoff and k-meshes, with no correction. The electrons' responses are plain r²SCAN's. ε∞ is from our DFT code, by perturbation theory on a 3×3×3 mesh, with the cells as VASP had relaxed them. The ions' part of κ is VASP's, with Born charges from a finite field at one k-point. The spectrum is VASP's, of independent electrons on a 3×3×3 mesh, with the empty bands raised by HSE06's shift. Tauc's line is fitted where α is 30,000 to 200,000 per cm, and no gap is given where it ends well below the cells' lowest transitions. The index is at 633 nm, from our DFT code's ε∞, with that spectrum's dispersion.", "check_against_measurements": {"summary": "Against measurements on dense films and bulk glasses of oxides and oxynitrides, this method's mean error, and its root-mean-square error in a change, were: density 1% low and 5% (45 cases); Young's modulus 18% low and 21% (29 cases); index 1% high and 3% (34 cases); dielectric constant κ 3% low and 37% (76 cases); Tauc gap 13% low and 23% (31 cases, and 1 with no value). Over amorphous materials of all sorts, they were 1% high and 2% for 50 bond lengths, and 1% high and 13% for 53 coordination numbers. No formation energy or thermal conductivity was compared. Those cases had ε∞ from VASP's finite field at one k-point, so the index and κ with our DFT code's ε∞ haven't been compared with measurements.", "properties": {"density": {"bar": "met", "least_change_taken_as_resolved": "12%"}, "Young's modulus": {"bar": "missed, with an error in a change of 21% (23% among films), against a bar of 11% and 64% for predicting no change", "least_change_taken_as_resolved": "26%"}, "refractive index": {"bar": "missed, with an error in a change of 4.1% among films, against a bar of 3.5% and 19% for predicting no change", "least_change_taken_as_resolved": "7%"}, "dielectric constant κ": {"bar": "missed, with an error in a change of 37% (45% among films), against a bar of 15% and 90% for predicting no change", "least_change_taken_as_resolved": "57%"}, "mean bond length": {"bar": "missed, with an error in a change of 2.7% among films, against a bar of 2% and 22% for predicting no change", "least_change_taken_as_resolved": "4%"}, "mean coordination number": {"bar": "missed, with an error in a change of 13% (15% among films), against a bar of 10% and 69% for predicting no change", "least_change_taken_as_resolved": "17%"}}}, "atoms_in_the_cell": {"In": 20, "O": 59, "Sn": 7, "Zn": 15}, "density_g_per_cm3": 6.473, "youngs_modulus_gpa": 107.711, "mean_coordination": 5.167, "mean_bond_length_angstrom": 2.1, "formation_energy_ev_per_atom": -1.714, "static_dielectric_constant": 14.226, "refractive_index": 2.174, "bulk_modulus_gpa": 119.802, "shear_modulus_gpa": 39.888, "electronic_dielectric_constant": 4.428, "hse06_gap_between_levels_at_gamma_ev": 1.812, "failures": [], "structure_from_the_learned_potential": {"cubic_cell_side_angstrom": 10.931, "positions_angstrom": {"In": [[6.476, 1.023, 4.417], [9.362, 0.902, 2.167], [10.471, 1.895, 7.889], [1.994, 5.253, 4.369], [1.502, 9.679, 8.166], [3.976, 2.974, 10.312], [7.298, 7.503, 6.449], [1.028, 4.998, 9.925], [9.603, 7.362, 8.57], [7.472, 6.15, 2.288], [8.479, 4.663, 7.707], [6.352, 5.615, 9.97], [3.84, 10.695, 10.008], [9.928, 10.575, 10.367], [4.104, 9.964, 6.305], [3.84, 5.24, 1.679], [9.849, 6.717, 4.596], [1.892, 8.595, 3.748], [6.646, 3.261, 1.944], [9.352, 3.546, 4.579]], "O": [[5.407, 1.329, 10.538], [6.697, 1.065, 8.009], [4.576, 3.576, 5.351], [5.214, 9.183, 9.255], [3.206, 6.653, 3.183], [10.347, 1.95, 3.659], [3.98, 7.129, 0.365], [2.718, 1.339, 10.877], [10.923, 3.658, 0.393], [2.82, 3.817, 3.08], [6.597, 9.737, 1.602], [3.94, 10.098, 1.153], [8.123, 5.352, 4.331], [1.294, 9.036, 1.815], [6.865, 7.094, 0.45], [7.739, 10.498, 9.994], [7.353, 2.886, 4.077], [0.41, 0.218, 9.019], [8.615, 8.497, 4.969], [9.679, 3.343, 6.609], [9.18, 7.387, 2.618], [6.778, 3.916, 6.734], [9.294, 1.768, 9.633], [3.752, 9.1, 4.475], [6.359, 7.753, 3.192], [0.126, 0.694, 0.909], [5.72, 4.95, 2.951], [2.422, 5.303, 6.35], [7.475, 3.75, 9.56], [3.078, 8.362, 7.304], [1.165, 2.938, 8.78], [10.837, 4.873, 3.761], [5.173, 1.77, 2.834], [9.932, 5.319, 9.221], [8.091, 0.047, 3.799], [4.125, 3.069, 8.201], [5.659, 6.41, 5.665], [3.13, 0.182, 7.871], [9.21, 6.377, 6.585], [7.509, 6.536, 8.462], [6.086, 9.361, 6.473], [0.384, 9.846, 4.509], [2.715, 4.408, 0.114], [9.219, 9.79, 1.625], [1.894, 6.552, 8.892], [0.152, 8.357, 7.342], [4.787, 0.973, 5.54], [2.052, 2.096, 5.646], [7.704, 1.674, 1.072], [4.749, 5.949, 8.669], [2.296, 0.824, 3.354], [8.47, 9.045, 7.638], [8.369, 4.469, 1.488], [9.672, 8.46, 10.365], [2.457, 9.019, 9.947], [0.66, 6.422, 0.834], [5.403, 4.212, 0.439], [0.957, 7.102, 4.881], [10.545, 0.505, 6.363]], "Sn": [[7.319, 1.684, 9.922], [3.676, 7.54, 9.149], [7.937, 9.081, 3.11], [3.543, 2.257, 4.152], [0.732, 0.849, 4.711], [6.821, 9.985, 8.24], [6.27, 4.616, 4.92]], "Zn": [[5.557, 2.384, 7.041], [9.151, 4.043, 10.662], [0.012, 4.872, 1.854], [0.918, 2.063, 10.643], [2.134, 7.753, 0.654], [1.577, 6.953, 6.902], [7.748, 8.821, 0.175], [2.07, 10.927, 1.54], [5.149, 8.415, 1.332], [9.939, 9.55, 6.104], [4.735, 7.431, 4.272], [5.44, 0.37, 1.462], [2.516, 2.115, 7.578], [10.48, 8.067, 1.264], [4.003, 4.839, 7.24]]}}, "structure_relaxed_by_dft": {"cubic_cell_side_angstrom": 10.903, "positions_angstrom": {"In": [[6.466, 1.011, 4.433], [9.342, 0.914, 2.162], [10.45, 1.896, 7.877], [1.995, 5.237, 4.368], [1.498, 9.658, 8.131], [3.959, 2.967, 10.278], [7.287, 7.482, 6.418], [1.018, 4.985, 9.901], [9.589, 7.346, 8.55], [7.456, 6.129, 2.289], [8.456, 4.651, 7.698], [6.318, 5.598, 9.935], [3.829, 10.665, 9.985], [9.912, 10.548, 10.351], [4.088, 9.951, 6.285], [3.822, 5.233, 1.672], [9.838, 6.703, 4.584], [1.911, 8.569, 3.718], [6.612, 3.241, 1.946], [9.32, 3.542, 4.576]], "O": [[5.389, 1.318, 10.504], [6.699, 1.056, 7.978], [4.529, 3.612, 5.333], [5.2, 9.148, 9.213], [3.206, 6.646, 3.178], [10.326, 1.959, 3.651], [3.983, 7.099, 0.343], [2.712, 1.337, 10.851], [10.887, 3.642, 0.404], [2.805, 3.813, 3.059], [6.595, 9.706, 1.593], [3.935, 10.054, 1.148], [8.092, 5.357, 4.336], [1.289, 9.012, 1.8], [6.852, 7.061, 0.451], [7.724, 10.46, 9.963], [7.326, 2.876, 4.08], [0.409, 0.224, 8.99], [8.602, 8.481, 4.955], [9.652, 3.333, 6.602], [9.166, 7.357, 2.608], [6.761, 3.896, 6.716], [9.276, 1.768, 9.622], [3.758, 9.11, 4.447], [6.349, 7.737, 3.199], [0.135, 0.69, 0.92], [5.695, 4.943, 2.943], [2.359, 5.249, 6.356], [7.442, 3.735, 9.535], [3.072, 8.332, 7.262], [1.16, 2.957, 8.764], [10.813, 4.853, 3.772], [5.162, 1.759, 2.838], [9.892, 5.311, 9.225], [8.077, 0.052, 3.798], [4.12, 3.066, 8.18], [5.627, 6.394, 5.67], [3.125, 0.19, 7.853], [9.211, 6.352, 6.575], [7.478, 6.537, 8.439], [6.077, 9.357, 6.427], [0.413, 9.813, 4.508], [2.705, 4.403, 0.108], [9.217, 9.77, 1.63], [1.872, 6.548, 8.873], [0.147, 8.344, 7.315], [4.772, 0.999, 5.544], [2.045, 2.095, 5.635], [7.672, 1.658, 1.073], [4.725, 5.923, 8.628], [2.293, 0.824, 3.342], [8.457, 9.028, 7.623], [8.347, 4.43, 1.516], [9.671, 8.434, 10.34], [2.446, 9.001, 9.912], [0.684, 6.388, 0.849], [5.383, 4.196, 0.437], [0.967, 7.09, 4.853], [10.494, 0.519, 6.337]], "Sn": [[7.3, 1.673, 9.896], [3.662, 7.517, 9.108], [7.929, 9.061, 3.095], [3.53, 2.255, 4.139], [0.732, 0.849, 4.697], [6.803, 9.951, 8.21], [6.245, 4.608, 4.91]], "Zn": [[5.54, 2.374, 7.041], [9.114, 4.029, 10.654], [0.039, 4.834, 1.872], [0.915, 2.059, 10.625], [2.135, 7.734, 0.635], [1.542, 6.925, 6.877], [7.736, 8.778, 0.157], [2.065, 0.002, 1.529], [5.142, 8.385, 1.326], [9.91, 9.533, 6.086], [4.726, 7.424, 4.271], [5.438, 0.36, 1.463], [2.503, 2.132, 7.561], [10.463, 8.034, 1.266], [3.993, 4.832, 7.182]]}}, "run_times": ["r²SCAN response to a field in our DFT code, 4 runs (96 to 103 atoms): 26 to 30 s each on one H100."]}